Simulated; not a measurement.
{"formula": "NaSi", "space_group": "C2/c", "property": "electric field gradients and quadrupole couplings", "method": {"name": "r²SCAN", "program": "dft", "known_error": "In our tests on 74 crystals, 83 quadrupole couplings of various elements lay typically 10% from the measured ones, and within 25% four times in five, though small ones can be far off."}, "notes": ["The gradients are for atoms at rest. Vzz is the tensor's principal value of largest size. A coupling is the size of eQVzz/h, for the isotope's tabulated quadrupole moment Q (Stone, IAEA, INDC(NDS)-0833, 2021). A site's number counts its element's sites in the structure's order.", "The remaining notes are on the crystal's structure and ground state.", "The gap in r²SCAN is typically 20 to 30% too narrow, by our tests."], "caution": "Some of these results are doubtful; see the notes after them.", "values": {"sites": {"Na1": {"Vzz_1e21_V_per_m2": 0.85, "asymmetry": 0.2, "Vzz_axis": "at 70° to its shortest bond (to Si)", "isotope": "23Na", "quadrupole_coupling_size_MHz": 2.15, "highest_NQR_line_MHz": 1.08}, "Na2": {"Vzz_1e21_V_per_m2": 0.5, "asymmetry": 0.95, "Vzz_axis": "at 71° to its shortest bond (to Si)", "isotope": "23Na", "quadrupole_coupling_size_MHz": 1.25, "highest_NQR_line_MHz": 0.712}, "Si1": {"Vzz_1e21_V_per_m2": -1.24, "asymmetry": 0.41}, "Si2": {"Vzz_1e21_V_per_m2": -1.24, "asymmetry": 0.27}}}, "structure": {"cell": {"a": 12.094, "b": 6.429, "c": 11.061, "beta": 118.25}, "sites": [["Na", "8f", 0.1455, 0.1643, 0.1439], ["Na", "8f", 0.1348, 0.4093, 0.4563], ["Si", "8f", 0.0644, 0.3027, 0.6912], ["Si", "8f", 0.0951, 0.0444, 0.8583]], "relaxed_in": "r²SCAN", "starting_structure": "a calculated one from the Materials Project"}, "ground_state": {"method": "r²SCAN", "program": "dft", "energy_above_hull_meV_per_atom": 0, "magnetic_order": "none"}, "notes_on_the_results": {"notes": ["Where the asymmetry is near 1, Vzz's sign and axis say little.", "The remaining notes are on the crystal's structure and ground state.", "The crystal's relaxation moved far from the starting structure."]}, "run_times": {"this_property": ["r²SCAN single point with electric field gradients (16 atoms, 108 k-points): 5 s on 16 vCPUs (AMD EPYC)."]}}